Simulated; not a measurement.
{"formula": "MgCu3Zn9", "space_group": "C2/m", "property": "relaxed structure and formation energy", "method": {"name": "r²SCAN", "program": "dft", "known_error": "On alloys and other crystals with few anions or none in our tests, it missed measured formation enthalpies by 0.05 eV per atom and volumes by 1.5% on average. Its competing phases and elements may have used any of our builds. Put on one zero, their energies agreed within 0.13 meV per atom in nine of ten, but about one magnetic run in fifty ended in another state."}, "notes": ["A learned potential took the relaxation's first steps, and DFT finished it. No distortion of lower symmetry was looked for, except any that an order of spins or orbitals brings, so the crystal may be unstable against one.", "The hull is built from a list of measured and predicted phases of these elements, in the same method. Most of those were relaxed by a learned potential and then loosely by DFT, which in a few left the potential's cell as it was.", "In our tests the cohesive energies of 22 transition metals missed by 0.4 eV per atom on average, and a compound carries its elements' errors in proportion.", "The states at the Fermi level are averaged over about 0.1 eV.", "A label such as Cu1 counts that element's sites, in the structure's order.", "The formation energy is relative to hcp Mg, fcc Cu and hcp Zn.", "Our list of phases has no other structure of this formula, so none was compared."], "structure": {"cell": {"a": 4.994, "b": 12.09, "c": 6.535, "beta": 111.8}, "sites": [["Mg", "2a", 0, 0, 0], ["Cu", "2c", 0, 0, 0.5], ["Cu", "4e", 0.25, 0.25, 0], ["Zn", "2d", 0, 0.5, 0.5], ["Zn", "8j", 0.1114, 0.3899, 0.2166], ["Zn", "8j", 0.1616, 0.1755, 0.3434]], "relaxed_in": "r²SCAN", "before_relaxation": {"source": "a calculated one from the Alexandria database", "space_group": "C2/m", "cell": {"a": 5.043, "b": 12.284, "c": 6.624, "beta": 110.43}, "sites": [["Mg", "2a", 0, 0, 0], ["Cu", "2c", 0, 0, 0.5], ["Cu", "4e", 0.25, 0.25, 0], ["Zn", "2d", 0, 0.5, 0.5], ["Zn", "8j", 0.1101, 0.391, 0.2141], ["Zn", "8j", 0.1543, 0.1764, 0.3429]]}}, "values": {"formation_energy_eV_per_atom": -0.092, "energy_above_hull_meV_per_atom": 28, "cohesive_energy_eV_per_atom": 2.14, "band_gap_eV": 0.0, "states_at_fermi_level_per_eV_per_atom": 0.26, "unenhanced_sommerfeld_coefficient_mJ_per_K2_per_mol_of_atoms": 0.6, "density_g_per_cm3": 7.28, "volume_Å3_per_atom": 14.09, "magnetic_order": "none", "dimensions_of_bonding": 3, "is_polar": false, "nearest_neighbours_Å": {"Cu–Zn": 2.46, "Mg–Zn": 2.97}, "neighbours": {"Mg": "14 Zn at 2.97 to 3.29 Å and 6 Cu at 3.27 Å", "Cu1": "10 Zn (2 at 2.50, 4 at 2.51 and 4 at 2.61 Å) and 2 Mg at 3.27 Å [icosahedron]", "Cu2": "8 Zn at 2.46 to 2.60 Å, 2 Cu at 2.50 Å and 2 Mg at 3.27 Å [icosahedron]", "Zn1": "2 Cu at 2.50 Å, 8 Zn (4 at 2.50 and 4 at 2.67 Å) and 2 Mg at 3.29 Å [distorted icosahedron]", "Zn2": "3 Cu (1 at 2.46, 1 at 2.49 and 1 at 2.51 Å), 7 Zn at 2.50 to 2.78 Å and 2 Mg at 3.10 and 3.14 Å [distorted icosahedron]", "Zn3": "3 Cu (1 at 2.58, 1 at 2.60 and 1 at 2.61 Å), 9 Zn at 2.62 to 3.08 Å and 1 Mg at 2.97 Å"}, "lowest_mixture_of_other_formulas": [{"formula": "Cu17Zn35", "space_group": "P1", "share_of_atoms": 0.706, "formation_energy_eV_per_atom": -0.115, "structure_is_from": "the Materials Project"}, {"formula": "MgZn2", "space_group": "P6_3/mmc", "share_of_atoms": 0.176, "formation_energy_eV_per_atom": -0.165, "structure_is_from": "the Materials Project"}, {"formula": "Mg2Zn11", "space_group": "Pm-3", "share_of_atoms": 0.118, "formation_energy_eV_per_atom": -0.084, "structure_is_from": "the Materials Project"}], "energy_above_that_mixture_meV_per_atom": 28}, "notes_on_the_results": {"notes": ["The relaxed crystal is itself among the listed phases, one from Alexandria.", "No lower state came from starting with parallel spins."]}, "run_times": {"relaxation_and_ground_state": ["The learned potential PET-MAD, first guess at the structure, which DFT may not use (13 atoms): 13 s on 4 vCPUs (Intel Xeon).", "r²SCAN single point, 2 runs (13 atoms): 18 s (48 k-points, spin-polarised) and 28 s (192 k-points, light settings) on 4 vCPUs (Intel Xeon).", "r²SCAN single point, 3 runs (13 atoms): from 9 s (192 k-points, spin-polarised, light settings) to 17 s (480 k-points) on 16 vCPUs, summing to 37 s.", "r²SCAN relaxation, 2 runs (13 atoms, 4 steps): 17 s (240 k-points) and 20 s (480 k-points) on 16 vCPUs (AMD EPYC).", "r²SCAN single point with band energies (13 atoms, 288 k-points, bands at 338 k-points): 23 s on 16 vCPUs (AMD EPYC).", "Together these used 30 vCPU-minutes."]}}